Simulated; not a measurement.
{"formula": "KBr", "space_group": "Fm-3m", "property": "the elastic constants, and the bulk, shear and Young's moduli, in a hybrid", "method": {"name": "small strains in a hybrid, starting from the crystal as relaxed in B3LYP", "program": "dft", "run_in": "B3LYP", "as_run": ["The DFT code strained the relaxed crystal in B3LYP. Its stresses are corrected for a coarse k-mesh by runs of r²SCAN."], "in_general": "The crystal is strained slightly along each independent direction, in the hybrid that relaxed it and its own magnetic order. Each cell's atoms are relaxed on a coarse k-mesh, and r²SCAN's change of stress on a fine one corrects for that, except in a magnetic or correlated insulator, or where a strain nearly closes r²SCAN's gap. The moduli are Hill's means at 0 K. The DFT code relaxes the crystal and each strained cell's atoms, and gives the stresses. Our own scripts combine them and fit the constants."}, "notes": ["The DFT code strained the relaxed crystal in B3LYP. Its stresses are corrected for a coarse k-mesh by runs of r²SCAN."], "values": {"bulk_modulus_in_GPa": 13, "shear_modulus_in_GPa": 8, "Young's_modulus_in_GPa": 19}, "structure": {"cell": {"a": 6.743}, "sites": [["K", "4a", 0, 0, 0], ["Br", "4b", 0.5, 0.5, 0.5]], "relaxed_in": "B3LYP", "starting_structure": "a measured one from the Crystallography Open Database"}, "notes_on_the_results": {"notes": ["Elastic constants in GPa (atoms relaxed under strains of about 1%): C₁₁ = 29.7, C₁₂ = 5.2, C₄₄ = 5.7.", "A polycrystal, by Hill's mean: bulk modulus 13.3 GPa, shear modulus 7.7 GPa, Young's modulus 19.5 GPa, Poisson's ratio 0.26.", "Held at the hybrid's lattice and not its own, and with its atoms relaxed, r²SCAN gives a bulk modulus of 11.7 GPa and a shear modulus of 7.7 GPa."]}, "run_times": {"this_calculation": ["r²SCAN relaxation in a fixed cell for the elastic constants, 3 runs (2 atoms, 6×6×6 k-mesh, 1 step): 2 to 4 s each on 4 vCPUs (Intel Xeon), summing to 10 s.", "B3LYP relaxation in a fixed cell for the elastic constants, 2 runs (2 atoms, 4×4×4 k-mesh, 1 step): 3 to 5 s each on 16 vCPUs.", "r²SCAN single point for the elastic constants, 4 runs (2 atoms): from 1 s (4×4×4 k-mesh) to 2 s (6×6×6 k-mesh) on 4 vCPUs (AMD EPYC), summing to 5 s.", "Together these used 3.1 vCPU-minutes."]}}